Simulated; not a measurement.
{"reaction": "TaI5 + H2S → TaI4(SH) + HI", "what": "Exchange of I in tantalum pentaiodide with H2S, in the gas", "ligands": {"SH": "sulfanyl"}, "about": "Each species is calculated as one uncharged molecule in vacuum, in its lowest form found, whatever its form in a real solid, liquid or vapour. Molecules are chosen to fill series, and some have never been made.", "series": ["Exchange of X in TaX5 with H2S, in the gas", "Exchange of I in TaI5 with a co-reactant, in the gas"], "method": {"program": "The DFT code, in Gaussian basis sets, with all electrons and scalar relativity (X2C).", "structures": "Shapes, conformers and spins were searched with the learned potential OrbMol-v2. The lowest few of each spin were then relaxed in PBE0-D3(BJ), which also gave the harmonic vibrations. That used x2c-TZVPPall on C and H, and the energies' basis on other atoms.", "energies": "Single points on those structures, each with a search for lower electronic states, in x2c-TZVPPall (quadruple zeta from K on) with added diffuse functions, and with no counterpoise correction. Open shells are unrestricted, and so is a singlet where that lowers it. Each species has the spin that is lowest in ωB97M-V, which is the main method. ωB97M(2) is a double hybrid.", "CCSD(T)": "On restricted Hartree–Fock orbitals, in x2c-TZVPPall, plus MP2's change on going to x2c-QZVPPall with added diffuse functions. Hf to Hg instead have cc-pwCVTZ-PP and cc-pwCVQZ-PP, with core potentials. The valence is correlated, with any shells just under it, and the rest is frozen. It isn't extrapolated to a complete basis.", "thermal_terms": "An ideal gas at 1 bar, of rigid rotors with PBE0-D3(BJ)'s unscaled harmonic vibrations. The entropy of modes under about 100 cm⁻¹ is damped by Grimme's formula. Only one conformer counts, so entropies and free energies of floppy molecules are rough. All the methods share these terms, and the spin–orbit shift.", "charges_and_bond_orders": "Intrinsic charges and spin populations come from the DFT code's own form of intrinsic atomic orbitals, and bond orders are Wiberg–Mayer indices in similar orbitals.", "spin_orbit_coupling": "Its shift is that of self-consistent two-component PBE0, in a triple-zeta basis with spin–orbit core potentials on heavy atoms. A light degenerate radical has its first-order lowering instead, and a free F, Cl or Br atom has its hydride's shift plus that lowering (an atom's from the DFT code's built-in PBE atom)."}, "check_against_measurements": "This reaction counts as unchecked, as the check had too few cases like it. On 30 measured exchange enthalpies (nearly all the mean, per ligand, of replacing all of a centre's halides, methyls or hydrides with HF or water), ωB97M-V is off by a mean of 5 kJ/mol (11%), and passes the marks that were set beforehand.", "check_of_the_search": "Of 139 random reactions that were searched again, with 2.5 times the effort and other random starts, 0 of 263 species and 2 of 32 saddles came out over 4 kJ/mol lower. The largest fall in a barrier was 41 kJ/mol (13%). The reaction enthalpies moved by a mean of 0.1 kJ/mol (0.04%). That leaves out 1 whose repeat hadn't ended.", "products_less_reactants": {"enthalpy_at_298_K_kJ_per_mol": {"ωB97M-V": 12.7, "PBE0-D3(BJ)": 15.4, "r²SCAN-D4": 13.0, "ωB97M(2)": 20.3, "CCSD(T)": 17.2}, "agreement": "The 5 values agree on its sign. They span 8 kJ/mol, or 60% of ωB97M-V's.", "its_parts_kJ_per_mol": {"ωB97M-V electronic energy": 12.3, "spin–orbit shift": 3.1, "PBE0-D3(BJ) zero-point energy": -1.3, "heating to 298 K": -1.4}, "PBE0-D3(BJ)_entropy_at_298_K_J_per_mol_K": 5, "ωB97M-V_Gibbs_energy_at_1_bar_kJ_per_mol": {"298 K": 11, "500 K": 9, "700 K": 7}, "D3(BJ)_dispersion's_part_of_PBE0's_value_kJ_per_mol": 1.0}, "barrier": {"path": "One step, in the reactant's spin, in which one molecule of the co-reactant binds to the centre, and passes a hydrogen to the leaving ligand's donor atom. No other mechanism was searched, and one may be faster. Any complex of the two reactants isn't calculated here. Where a Lewis acid meets a base such as NH3 or H2O, the barrier from their complex can be higher by 100 kJ/mol or more.", "search": "It's the lowest found in 16 tries with the learned potential OrbMol-v2, refined in PBE0-D3(BJ). It was followed downhill to both sides in PBE0-D3(BJ) too.", "check_against_measurements": "This kind of step is unchecked, as the check had no such case. A check on 9 measured activation energies (of β-hydride elimination from alkyls of B, Al and Ga, and of the decay of SiH4, Si2H6 and GeH4) missed its marks, as only 5 gave a saddle in PBE0. With ωB97M-V added for such saddles, 9 of the same cases give one, and ωB97M-V is off by a mean of 10 kJ/mol (6.3%), and most on Si2H6, whose saddle lies under its products. Its changes between like molecules are 83% off, and too few are clear for a verdict.", "from_the_separate_reactants_to_the_saddle_without_tunnelling": {"enthalpy_at_298_K_kJ_per_mol": {"ωB97M-V": 25.1, "PBE0-D3(BJ)": 8.4, "r²SCAN-D4": 13.0, "ωB97M(2)": 25.0, "CCSD(T)": 23.5}, "agreement": "The 5 values agree on its sign. They span 17 kJ/mol, or 66% of ωB97M-V's.", "its_parts_kJ_per_mol": {"ωB97M-V electronic energy": 27.5, "spin–orbit shift": 3.1, "PBE0-D3(BJ) zero-point energy": -1.2, "heating to 298 K": -4.3}, "PBE0-D3(BJ)_entropy_at_298_K_J_per_mol_K": -153, "ωB97M-V_Gibbs_energy_at_1_bar_kJ_per_mol": {"298 K": 71, "500 K": 103, "700 K": 134}, "D3(BJ)_dispersion's_part_of_PBE0's_value_kJ_per_mol": -21.4}, "saddle_in_PBE0-D3(BJ)": {"imaginary_wavenumber_cm⁻¹": 136, "breaking": [{"bond": "S–H", "length_Å": 1.917, "order": 0.24}, {"bond": "Ta–I", "length_Å": 3.329, "order": 0.25}], "forming": [{"bond": "I–H", "length_Å": 1.726, "order": 0.72}, {"bond": "Ta–S", "length_Å": 2.491, "order": 0.77}], "moving_hydrogen's_intrinsic_charge_e": 0.08, "centre's_intrinsic_charge_e": 0.81, "atoms_Å": "Ta 0.000 0.000 0.000; I 0.810 2.503 -0.489; I 1.471 -0.279 2.196; I -1.599 -2.078 0.541; I 1.516 -1.186 -1.761; I -2.070 1.535 2.108; S -2.042 0.583 -1.302; H -2.457 1.234 0.453; H -1.730 1.816 -1.738"}}, "rates": {"method": "Transition-state theory for this one path, with no tunnelling or recrossing, for a free precursor molecule in 100 Pa of the co-reactant. It's capped where the step or its reverse would outrun the collisions of hard spheres 5 Å across. Where the two bind by over about 90 kJ/mol, most of the precursor can be held as their complex, and reacts more slowly than this. It's the forward rate alone, in the high-pressure limit, so a small molecule at a reactor's pressure can be far slower, and a surface far faster. The rates aren't checked against measurements, and an error of 10 kJ/mol changes one 8-fold at 300 °C. The methods share their entropies, whose error can be tenfold too, and isn't in the spread.", "200 °C": {"log10_of_the_rate_per_s": {"ωB97M-V": -0.9, "PBE0-D3(BJ)": 1.0, "r²SCAN-D4": 0.5, "ωB97M(2)": -0.9, "CCSD(T)": -0.7}, "spread_across_methods_in_powers_of_ten": 1.8, "in_ωB97M-V": {"set_by": "the saddle", "ΔH_kJ_per_mol": 26, "log10_of_the_prefactor_of_exp(−ΔH/RT)_per_s": 2.0}}, "300 °C": {"log10_of_the_rate_per_s": {"ωB97M-V": -0.3, "PBE0-D3(BJ)": 1.2, "r²SCAN-D4": 0.8, "ωB97M(2)": -0.3, "CCSD(T)": -0.2}, "spread_across_methods_in_powers_of_ten": 1.5, "in_ωB97M-V": {"set_by": "the saddle", "ΔH_kJ_per_mol": 27, "log10_of_the_prefactor_of_exp(−ΔH/RT)_per_s": 2.1}}, "400 °C": {"log10_of_the_rate_per_s": {"ωB97M-V": 0.1, "PBE0-D3(BJ)": 1.4, "r²SCAN-D4": 1.0, "ωB97M(2)": 0.1, "CCSD(T)": 0.2}, "spread_across_methods_in_powers_of_ten": 1.3, "in_ωB97M-V": {"set_by": "the saddle", "ΔH_kJ_per_mol": 28, "log10_of_the_prefactor_of_exp(−ΔH/RT)_per_s": 2.3}}}, "species": [{"species": "TaI5", "name": "tantalum pentaiodide", "formula": "I5Ta", "spin": "singlet", "starts_relaxed": {"by the learned potential": 16, "by DFT, until clearly higher": 3}, "in_PBE0-D3(BJ)": {"bonds_to_the_centre": [{"ligand": "I", "count": 2, "distances_Å": {"Ta–I": 2.693}, "bond_order": 1.03, "relaxed_force_constant_N_per_m": 134, "ligand's_intrinsic_charge_e": -0.2}, {"ligand": "I", "count": 3, "distances_Å": {"Ta–I": 2.639}, "bond_order": 1.14, "relaxed_force_constant_N_per_m": 139, "ligand's_intrinsic_charge_e": -0.13}], "angles_degrees": {"I–Ta–I": [90, 120, 180]}, "centre's_charge_e": {"intrinsic": 0.79, "Bader": 1.96}, "dipole_moment_D": 0.0, "highest_filled_level_eV": -7.27, "orbital_gap_eV": 3.41, "zero_point_energy_kJ_per_mol": 8.3, "entropy_at_298_K_J_per_mol_K": 478, "strongest_harmonic_infrared_bands_[cm⁻¹,km/mol]": [[197, 86], [215, 80]], "atoms_Å": "Ta 0.000 0.000 0.000; I 1.691 2.094 -0.089; I 1.513 -1.142 1.836; I -1.691 -2.094 0.089; I 0.448 -0.469 -2.559; I -1.960 1.614 0.723"}}, {"species": "H2S", "name": "hydrogen sulfide", "formula": "H2S", "smiles": "S", "spin": "singlet"}, {"species": "TaI4(SH)", "name": "tetraiodo(sulfanyl)tantalum", "formula": "HI4STa", "spin": "singlet", "starts_relaxed": {"by the learned potential": 24, "by DFT, until clearly higher": 3}, "in_PBE0-D3(BJ)": {"bonds_to_the_centre": [{"ligand": "I", "count": 2, "distances_Å": {"Ta–I": 2.685}, "bond_order": 1.04, "relaxed_force_constant_N_per_m": 140, "ligand's_intrinsic_charge_e": -0.17}, {"ligand": "I", "count": 2, "distances_Å": {"Ta–I": 2.633}, "bond_order": 1.13, "relaxed_force_constant_N_per_m": 159, "ligand's_intrinsic_charge_e": -0.14}, {"ligand": "SH", "count": 1, "distances_Å": {"Ta–S": 2.369}, "bond_order": 1.11, "relaxed_force_constant_N_per_m": 209, "ligand's_intrinsic_charge_e": -0.18}], "angles_degrees": {"I–Ta–I": [93, 117, 168], "I–Ta–S": [80, 88, 122]}, "centre's_charge_e": {"intrinsic": 0.84, "Bader": 2.02}, "dipole_moment_D": 0.65, "highest_filled_level_eV": -7.46, "orbital_gap_eV": 3.61, "zero_point_energy_kJ_per_mol": 32.9, "entropy_at_298_K_J_per_mol_K": 482, "strongest_harmonic_infrared_bands_[cm⁻¹,km/mol]": [[172, 12], [199, 72], [222, 38], [375, 37], [399, 11]], "atoms_Å": "Ta 0.000 0.000 0.000; I 1.263 0.721 -2.257; I 2.204 -0.904 1.121; I -1.407 -0.167 2.282; I -1.509 -1.770 -1.233; S -0.509 2.313 -0.040; H -1.244 2.442 1.078"}}, {"species": "HI", "name": "hydrogen iodide", "formula": "HI", "smiles": "I", "spin": "singlet"}], "run_times": ["search over shapes, conformers and spins, with the learned potential OrbMol-v2, 4 runs (2 to 7 atoms): 10 to 31 s each on 4 vCPUs (AMD EPYC).", "PBE0-D3(BJ) relaxations and vibrations, in the DFT code, 2 runs (6 to 7 atoms): 1,036 to 1,743 s each on 8 vCPUs (AMD EPYC).", "single points in four functionals, with PBE0's charges and bond orders, in the DFT code, 2 runs (6 to 7 atoms): 277 to 285 s each on 8 vCPUs (AMD EPYC).", "PBE0-D3(BJ) relaxations and vibrations, in the DFT code, 2 runs (2 to 3 atoms): 8 to 9 s each on 4 vCPUs (AMD EPYC).", "single points in four functionals, with PBE0's charges and bond orders, in the DFT code, 2 runs (2 to 3 atoms): 8 to 10 s each on 4 vCPUs (AMD EPYC).", "PBE0 single points without and with spin–orbit coupling, in the DFT code, 3 runs (6 to 9 atoms): 21 to 55 s each on 8 vCPUs (AMD EPYC).", "CCSD(T) in a triple-zeta basis, and MP2 in a quadruple-zeta one, in the DFT code, 2 runs (6 to 9 atoms): 27 to 33 s each on one H200.", "PBE0 single points without and with spin–orbit coupling, in the DFT code, 2 runs (2 to 3 atoms): 3 s each on 4 vCPUs (AMD EPYC).", "CCSD(T) in a triple-zeta basis, and MP2 in a quadruple-zeta one, in the DFT code, 2 runs (2 to 3 atoms): 3 to 7 s each on 4 vCPUs (AMD EPYC).", "CCSD(T) in a triple-zeta basis, and MP2 in a quadruple-zeta one, in the DFT code (7 atoms): 225 s on 32 vCPUs (AMD EPYC).", "search for the saddle point, with the learned potential OrbMol-v2 (9 atoms): 115 s on 4 vCPUs (AMD EPYC).", "PBE0-D3(BJ) saddle search and vibrations, in the DFT code (9 atoms): 1,543 s on 16 vCPUs (AMD EPYC).", "single points in four functionals, with PBE0's charges and bond orders, in the DFT code (9 atoms): 390 s on 16 vCPUs (Intel Xeon)."]}